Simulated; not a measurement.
{"formula": "K3NpTi2O8", "space_group": "P-3m1", "property": "orbital make-up of the electronic states", "method": {"name": "r²SCAN+U (U = 1 eV on Np and 1.4 eV on Ti), with Löwdin's projections of the states", "program": "dft", "known_error": "We haven't tested it with a U on an f shell, and without a U another choice of orbitals often changes a share by 10 to 60% of itself, and typically moves a centre by 0.1 eV, or by 0.3 for an early metal's d and 0.7 for a metal's p."}, "notes": ["The DFT code projects the states on free atoms' orbitals, made orthogonal by Löwdin's method, and our own script averages over energy, so counts and shares are approximate.", "A shell's centre is the mean energy of the middle 80% of its filled states, over all its element's atoms, and its marks are the means around their 10% and 90% points. Its count includes its share of the bonds, so a formally empty shell has one too.", "What a shell has below the lowest energy that is counted, as in the 2s bands of N, O and F, is left out, so its count can be short.", "Energies are from the valence-band top, and states are counted down to −12 eV, or −17 for K 3p. A shell may have gaps between its marks, so its centre is a mean and needn't be a level. Weight in a distant band can pull a mark far out, and the centre too.", "The U lowers the filled states of the shell that it acts on and raises the empty ones, so these figures depend on its size.", "In reality the 5f states of Np are much changed by spin–orbit coupling and by correlation, which are left out, so their figures are only a rough guide.", "The shares of the highest filled and the lowest empty state are means over any states that are degenerate with them. Those within 0.3 eV can differ, since a flatter band nearby can outweigh that state.", "The rest of the states lies in shells that aren't named, such as most elements' outer s, or in no orbital, as between the atoms. Most metals' empty p shells aren't projected on, so their neighbours' counts and shares take in part of that weight.", "The d shell of Np is wide enough to take in part of the neighbours' states, so its weight in the filled states can be too high.", "The remaining notes are on the crystal's structure and ground state.", "The ground state's moments on neptunium are the spins alone, without the orbital moments that spin–orbit coupling brings. The real moments on neptunium, and their order, may be quite different, or they may vanish.", "With spin–orbit coupling a gap in r²SCAN+U is usually too narrow, so it needn't be nearer the real one than the gap without.", "r²SCAN+U can choose the wrong magnetic order, or give one to a crystal that really has none."], "caution": "The crystal's structure or ground state is in some doubt; see the notes after the results.", "structure": {"cell": {"a": 5.972, "c": 7.544}, "sites": [["K", "1a", 0, 0, 0], ["K", "2d", "1/3", "2/3", 0.3207], ["Np", "1b", 0, 0, 0.5], ["Ti", "2d", "1/3", "2/3", 0.7647], ["O", "2d", "1/3", "2/3", 0.9892], ["O", "6i", 0.1662, 0.8338, 0.6689]], "relaxed_in": "r²SCAN+U (U = 1 eV on Np and 1.4 eV on Ti)", "starting_structure": "a calculated one from the Alexandria database"}, "values": {"filled_shells": {"K 3p": {"electrons_per_atom": 6.0, "centre_eV": -12.65, "lower_mark_eV": -12.7, "upper_mark_eV": -12.5}, "Np 6d": {"electrons_per_atom": 1.6, "centre_eV": -4.01, "lower_mark_eV": -4.7, "upper_mark_eV": -2.9}, "Np 5f": {"electrons_per_atom": 3.6, "centre_eV": -1.94, "lower_mark_eV": -3.5, "upper_mark_eV": -0.3}, "Ti 3d": {"electrons_per_atom": 2.1, "centre_eV": -3.07, "lower_mark_eV": -4.4, "upper_mark_eV": -1.7}, "O 2p": {"electrons_per_atom": 4.8, "centre_eV": -2.7, "lower_mark_eV": -4.3, "upper_mark_eV": -1.4}}, "shares_within_0.3_eV_of_the_valence_band_top_percent": {"Np 5f": 68, "O 2p": 28, "Ti 3d": 2, "the rest": 2}, "shares_within_0.3_eV_of_the_conduction_band_bottom_percent": {"Np 5f": 79, "O 2p": 10, "Ti 3d": 8, "the rest": 3}, "shares_of_the_highest_filled_state_percent": {"Np 5f": 63, "O 2p": 36, "the rest": 1}, "shares_of_the_lowest_empty_state_percent": {"Np 5f": 75, "Ti 3d": 15, "O 2p": 6, "the rest": 4}, "other_spins_edge_below_the_valence_band_top_eV": 1.04, "other_spins_edge_above_the_conduction_band_bottom_eV": 0.71, "top_and_bottom_have_opposite_spins": false}, "ground_state": {"method": "r²SCAN+U", "program": "dft", "energy_above_hull_meV_per_atom": 81, "magnetic_order": "ferromagnetic", "kind_of_order_is_decided_in_this_method": false}, "notes_on_the_results": {"notes": ["The highest energy at which K 3p holds most of the states is −12.50 eV, and the next band begins 7.70 eV above that.", "The remaining notes are on the crystal's structure and ground state.", "The magnetic order is undecided, since the lowest states are too close to rank with confidence.", "The gap depends on the order: in r²SCAN+U and on the same k-points, another state, with opposed spins and no net moment, has a gap that is 0.26 eV wider.", "The electrons with a U may settle in several states, and this is the lowest that a search found in this cell."]}, "run_times": {"this_property": ["r²SCAN+U single point with density of states (14 atoms, 100 k-points, 968-point k-mesh for the density of states, spin-polarised): 41 s on 16 vCPUs (Intel Xeon)."]}}